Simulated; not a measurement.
{"material": "amorphous Ge₂₃Te₇₇", "family": "selector and phase-change alloys", "design": {"base": "Te", "second": "Ge", "second_percent": 23, "third": null, "third_percent": 0, "fourth": null, "fourth_percent": 0}, "nominal_atomic_percent": {"Ge": 23.0, "Te": 77.0}, "method": "One cell of this glass, which learned potentials quenched from the melt and DFT then relaxed. One cell's values scatter about the glass's. The melts were cooled under a load, which was chosen to bring six trial glasses near their measured densities. So fast a quench leaves more disorder than a real glass has, and the composition may really crystallise or unmix. VASP then calculated the cells in r²SCAN+rVV10 at one k-point, without spin. A cell counts as relaxed if no force is over 0.15 eV/Å. A learned potential proposes how the ions follow a strain or a field, and directions in which it slides are pinned. That can leave one cell's modulus a fifth too high. The moduli are Voigt's averages, an upper bound. Neighbours are counted within 0.4 Å of the sum of their covalent radii but not across four-membered rings, and their means are over the atoms. The mean bond length averages each kind of bond's median. The formation energy is from the elements' crystals and molecules, whose runs had their own cutoff and k-meshes, with no correction. The electrons' responses are plain r²SCAN's. The spectrum is of independent electrons on a finer mesh, with the empty bands raised by HSE06's shift. Tauc's line is fitted where α is 100,000 to 400,000 per cm. The index is at 1550 nm, from that spectrum alone. The index leaves out the defects' absorption, below the Tauc gap or under 0.25 eV in r²SCAN. A nearly gapless cell's index can be a fifth from the others'.", "check_against_measurements": {"summary": "Against measurements on chalcogenide films and glasses, this method's mean error, and its root-mean-square error in a change, were: density 3% low and 4% (32 cases, and 1 with no value); Young's modulus 14% low and 20% (32 cases); index 7% high and 11% (18 cases); dielectric constant κ 4% high and 24% (8 cases, and 2 with no value); Tauc gap 22% low and 29% (27 cases). Over amorphous materials of all sorts, they were 1% high and 2% for 50 bond lengths, and 1% high and 13% for 53 coordination numbers. Between like materials the Tauc gap did no better than predicting no change. There were too few cases to judge dielectric constant κ. No formation energy or thermal conductivity was compared.", "properties": {"density": {"bar": "met", "least_change_taken_as_resolved": "10%"}, "Young's modulus": {"bar": "missed, with an error in a change of 20%, against a bar of 13% and 44% for predicting no change", "least_change_taken_as_resolved": "22%"}, "refractive index": {"bar": "missed, with an error in a change of 11%, against a bar of 3.5% and 22% for predicting no change", "least_change_taken_as_resolved": "13%"}, "mean bond length": {"bar": "missed, with an error in a change of 2.7% among films, against a bar of 2% and 22% for predicting no change", "least_change_taken_as_resolved": "4%"}, "mean coordination number": {"bar": "missed, with an error in a change of 13% (15% among films), against a bar of 10% and 69% for predicting no change", "least_change_taken_as_resolved": "17%"}}, "failed": {"Tauc gap, between like materials": "an error in a change of 29%, against a bar of 9% and 24% for predicting no change"}}, "atoms_in_the_cell": {"Ge": 23, "Te": 77}, "density_g_per_cm3": 5.319, "youngs_modulus_gpa": 19.313, "mean_coordination": 2.52, "mean_bond_length_angstrom": 2.693, "formation_energy_ev_per_atom": 0.081, "refractive_index": 4.234, "tauc_gap_ev": 0.694, "bulk_modulus_gpa": 13.95, "shear_modulus_gpa": 7.608, "hse06_gap_between_levels_at_gamma_ev": 0.915, "failures": ["It gave no response to a field. The electrons didn't reach self-consistency."], "structure_from_the_learned_potential": {"cubic_cell_side_angstrom": 15.151, "positions_angstrom": {"Ge": [[10.022, 6.896, 14.668], [1.176, 6.794, 6.417], [6.469, 3.324, 5.269], [2.546, 11.272, 12.286], [0.558, 6.478, 14.712], [3.86, 4.809, 0.196], [7.336, 12.195, 12.508], [1.576, 5.54, 3.272], [6.127, 2.259, 1.695], [5.221, 11.39, 3.051], [10.563, 5.143, 5.198], [5.081, 4.243, 12.259], [2.859, 12.022, 8.568], [3.203, 3.866, 8.556], [11.09, 10.287, 14.607], [6.643, 13.625, 10.527], [13.426, 4.512, 0.779], [13.97, 11.857, 13.009], [5.522, 12.094, 14.262], [7.242, 10.4, 6.339], [0.558, 10.587, 5.718], [4.921, 1.889, 13.037], [9.529, 3.893, 1.629]], "Te": [[8.147, 2.322, 0.109], [3.638, 15.089, 3.551], [14.894, 14.263, 12.371], [8.615, 5.992, 12.55], [13.182, 13.606, 4.885], [6.988, 0.799, 11.875], [5.762, 12.323, 5.428], [0.818, 5.168, 8.354], [5.579, 6.242, 13.782], [11.165, 4.184, 14.686], [10.056, 2.854, 3.971], [13.131, 10.825, 5.305], [4.874, 5.996, 8.734], [4.173, 1.24, 0.316], [0.169, 3.947, 14.211], [13.464, 3.095, 2.974], [12.163, 10.8, 1.792], [2.734, 11.717, 2.343], [0.893, 11.764, 10.349], [6.722, 1.009, 3.87], [5.869, 8.859, 2.714], [12.541, 9.019, 10.615], [0.927, 14.871, 2.817], [10.49, 14.192, 5.354], [8.573, 9.644, 14.907], [2.621, 1.49, 11.903], [3.591, 0.571, 6.246], [12.559, 4.899, 6.926], [0.497, 1.624, 6.3], [6.429, 4.156, 10.062], [12.393, 14.798, 8.215], [0.733, 0.682, 8.901], [10.864, 7.025, 3.412], [9.845, 10.574, 6.343], [9.537, 10.474, 3.309], [6.996, 1.672, 7.414], [3.393, 6.444, 5.058], [10.653, 7.75, 9.029], [14.386, 2.56, 10.295], [8.577, 5.575, 6.883], [14.39, 12.287, 0.497], [1.052, 2.621, 2.89], [1.184, 9.988, 14.138], [8.372, 6.174, 2.26], [13.234, 0.792, 13.854], [14.714, 6.975, 4.377], [13.638, 7.134, 1.045], [2.531, 4.271, 11.62], [4.296, 14.027, 9.419], [9.085, 13.888, 13.468], [12.213, 8.198, 13.326], [5.455, 4.704, 2.375], [4.921, 9.593, 14.508], [13.099, 14.705, 1.187], [8.54, 13.994, 8.665], [9.385, 3.024, 7.784], [12.987, 4.997, 11.957], [3.728, 3.407, 5.747], [3.326, 13.383, 13.6], [6.466, 12.985, 1.36], [9.238, 13.259, 3.098], [12.579, 12.289, 9.335], [0.754, 8.989, 7.78], [11.252, 12.186, 12.843], [0.81, 7.787, 12.49], [8.238, 9.761, 12.144], [11.831, 1.302, 10.34], [1.482, 9.534, 3.465], [6.548, 8.116, 5.321], [1.599, 12.855, 6.408], [12.923, 2.204, 6.3], [2.571, 7.043, 1.185], [6.632, 10.233, 8.866], [9.815, 11.533, 9.201], [10.606, 5.346, 10.566], [4.454, 9.604, 11.71], [3.905, 9.608, 8.359]]}}, "structure_relaxed_by_dft": {"cubic_cell_side_angstrom": 15.31, "positions_angstrom": {"Ge": [[10.16, 6.912, 14.925], [1.255, 6.81, 6.454], [6.512, 3.411, 5.252], [2.605, 11.4, 12.343], [0.659, 6.564, 14.82], [3.836, 4.834, 0.236], [7.382, 12.267, 12.657], [1.473, 5.615, 3.204], [6.195, 2.279, 1.636], [5.241, 11.653, 3.172], [10.663, 5.089, 5.207], [5.171, 4.199, 12.287], [2.934, 12.147, 8.633], [3.201, 3.853, 8.56], [11.131, 10.293, 14.92], [6.656, 13.578, 10.584], [13.652, 4.512, 0.728], [14.114, 11.741, 13.341], [5.543, 12.233, 14.419], [7.347, 10.663, 6.517], [0.586, 10.719, 5.897], [5.045, 1.818, 13.045], [9.697, 3.852, 1.622]], "Te": [[8.263, 2.311, 0.092], [3.635, 0.157, 3.537], [14.732, 14.2, 12.158], [8.669, 6.132, 12.8], [13.359, 13.555, 4.87], [7.085, 0.672, 11.878], [5.989, 12.649, 5.476], [0.751, 5.086, 8.298], [5.548, 6.189, 13.876], [11.335, 4.223, 14.805], [10.091, 2.815, 4.014], [13.283, 10.927, 5.972], [4.602, 6.128, 8.974], [4.215, 1.367, 0.183], [0.319, 4.014, 14.322], [13.553, 3.144, 2.938], [12.152, 10.594, 2.021], [2.739, 11.891, 2.492], [0.949, 11.766, 10.361], [6.685, 1.059, 3.878], [6.074, 9.16, 2.898], [12.581, 9.215, 10.784], [0.953, 15.009, 2.782], [10.771, 14.31, 5.265], [8.57, 9.687, 15.165], [2.728, 1.396, 11.945], [3.663, 0.581, 6.304], [12.663, 4.761, 6.872], [0.545, 1.594, 6.34], [6.495, 4.488, 10.064], [12.42, 15.279, 8.436], [0.601, 0.581, 8.957], [11.024, 6.952, 3.388], [9.995, 10.779, 6.671], [9.638, 10.683, 3.189], [6.986, 1.713, 7.35], [3.412, 6.434, 4.974], [10.815, 7.717, 9.234], [14.819, 2.574, 10.488], [8.726, 5.588, 6.966], [14.745, 12.459, 0.526], [0.948, 2.542, 2.972], [1.145, 10.089, 14.121], [8.541, 6.186, 2.213], [13.783, 0.767, 14.038], [14.905, 7.126, 4.463], [13.874, 7.145, 0.991], [2.6, 4.198, 11.642], [4.285, 14.162, 9.608], [9.173, 14.014, 13.493], [12.35, 8.338, 13.498], [5.59, 4.762, 2.31], [4.801, 9.759, 14.684], [12.902, 14.472, 0.789], [8.556, 14.141, 8.812], [9.4, 3.04, 7.869], [13.145, 5.03, 12.158], [3.758, 3.487, 5.764], [3.313, 13.504, 13.731], [6.448, 13.19, 1.366], [9.413, 13.448, 3.016], [12.644, 13.126, 10.226], [0.898, 9.018, 7.864], [11.293, 12.208, 13.156], [0.848, 7.842, 12.554], [8.276, 9.776, 12.432], [11.998, 1.961, 10.194], [1.445, 9.686, 3.611], [6.557, 8.388, 5.496], [1.762, 13.0, 6.449], [13.115, 2.114, 6.086], [2.623, 7.164, 1.173], [6.655, 10.483, 9.026], [10.039, 11.83, 9.316], [10.694, 5.416, 10.833], [4.533, 9.702, 11.898], [3.998, 9.742, 8.465]]}}, "run_times": ["melt and quench on a learned NEP in LAMMPS, and an anneal on PET-MAD-S 1.6, 6 runs (100 atoms): 616 to 1,062 s each on 4 vCPUs (AMD EPYC, Intel Xeon).", "r²SCAN+rVV10 relaxation in VASP, 6 runs (100 atoms): 831 to 1,901 s each on 16 vCPUs (AMD EPYC, Intel Xeon).", "r²SCAN response to a field in VASP (100 atoms): 5,126 s on 16 vCPUs (AMD EPYC).", "r²SCAN+rVV10 force constants in VASP (100 atoms): 634 s on 16 vCPUs (Intel Xeon).", "r²SCAN+rVV10 elastic constants in VASP, 6 runs (100 atoms): 639 to 2,235 s each on 16 vCPUs (AMD EPYC, Intel Xeon).", "HSE06 levels in VASP, 4 runs (100 atoms): 131 to 230 s each on 16 vCPUs (AMD EPYC, Intel Xeon).", "r²SCAN optical spectrum in VASP, 4 runs (100 atoms): 498 to 763 s each on 16 vCPUs (AMD EPYC, Intel Xeon).", "r²SCAN response to a field in VASP, with no result, 3 runs: 98 to 4,733 s each on 16 vCPUs (AMD EPYC, Intel Xeon)."]}